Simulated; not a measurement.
{"what": "Modifying a surface, as before an etch: added Br, on bare Mo(110)", "coverage": "9 Br atoms in the cell, which is 10.7 per nm², or 3/4 for each (1×1) cell of the unreconstructed face", "series": "The coverage changes, through 1, 3, 4, 6, 9 and 12 in the cell.", "method": "Plane-wave PAW DFT in our DFT code, with a smooth cutoff centred on 570 eV, a shifted 4×4 mesh, a dipole correction, and Gaussian smearing of 0.2 eV, extrapolated to zero. Slabs and gases were relaxed in r²SCAN+rVV10. RPBE and rev-vdW-DF2 are single points on the r²SCAN+rVV10 structures and lattice, and of those only rev-vdW-DF2 has dispersion. The cell keeps the untreated lattice, so a modified layer can be strained. Energies have no zero-point, thermal or spin–orbit terms, and none is a barrier. Each slab's energy had a search for lower electronic states, spin-polarised ones included. Each gas is the lowest of a few shapes, in each functional's own lowest spin, which needn't be the measured ground state.", "starting_surface": "Mo₆₀, over 83.9 Å². The slab was cut from the bulk crystal, with 5 atomic layers. The lowest 2 are held at the bulk's places.", "search": "Basin hopping with short anneals, on the learned potentials PET-MAD-XS and PET-MAD-S (1.6), which have no spin, tried 12,026 structures, with the added atoms on the surface, in its bonds and beneath it. The lowest structures at a lower coverage (repeated at other sites), at a neighbouring coverage (after a further search) and with other added elements were also tried here, first on a learned potential. The surface's own atoms could move, but none was added or lost. A structure didn't count if a molecule had come off, if two like added atoms had bonded, if one lay among the held atoms, or if it stood over 6 Å above the starting top. DFT calculated 16 of them and relaxed 4, with PET-MAD-S choosing the optimiser's steps. DFT ranked them without spin, apart from the few that had a search for lower states, and then tried 14 of the others again with spin. The lowest in this cell needn't be the real surface's form, nor one that it can reach.", "known_errors": "This kind's check against measurements passed for structures, and missed for energies and levels. In r²SCAN+rVV10, 25 bond lengths of adatoms on metals, Si and Ge were off by a mean 1.3% (0.03 Å), and the commonest site was right in all 30 layers, though for I on Ni(100) the lowest structure was a rebuilt one, and not the measured overlayer. It overbound H, O, Cl and I on metals by a mean 12% of the bond to the free atom (0.41 eV in 14 cases, against a mark of 8%), and by 28% in the four with a halogen. On those 14, rev-vdW-DF2 erred by 12% and RPBE by 5%. They take the lowest calculated coverage, which can be below the measured one. In r²SCAN+rVV10, eight changes of a work function, ionisation energy or electron affinity were off by a mean 38% (0.51 eV, against a mark of 25%), and 11 of 12 measured signs were right. The largest error was 87% (2.6 eV), for O on diamond, where the search found a rebuilt layer that the real surface needn't have. Against nine measured enthalpies of reactions among main-group gases, the bare electronic energies were off by a mean 2% (0.16 eV) in r²SCAN+rVV10, 8% in RPBE, 5% in rev-vdW-DF2 and 2% in HSE06. Against four of tungsten's fluorides, which also lack spin–orbit coupling, r²SCAN+rVV10 overbound by a mean 7% (0.9 eV). Removal energies haven't been checked against measurements, and aren't etch rates. They can jump by several eV between coverages, with how well the hole heals. Of about 1,600 whose remaining atoms another calculation also reached, a fifth were over 10% lower with the rest in its lowest known form. RPBE's removal energies can be far below the others'. In one test each on Si, TiN and HfO₂, relaxing the slabs in RPBE at its own volume raised them by 1, 5 and 19% (up to 0.65 eV), which closed under a fifth of that difference. A second search, twice as hard and from another seed, ended over 0.05 eV a cell above or below the first in 3 of 78 plain overlayers, and in 33 of 76 rebuilt layers. Those 33 differed by a median 3% of the mean reaction energy (0.04 eV), and four by over 10%. On the same structures and one k-point, VASP differed from our DFT code by a mean 0.7% in both 173 reaction energies (0.01 eV) and 100 removal energies (0.03 eV). We relaxed two coverages of F on this face again in r²SCAN+rVV10, on a slab with two more free layers. That moved their mean energies from F₂ by under 1%, and their changes of the work function by at most 0.07 eV (3%).", "lowest_structure_in_r²SCAN+rVV10": "The added atoms lie on the surface, and break none of its back bonds.", "reaction_energies_eV (negative is downhill)": [{"reaction": "1/2 Br₂(g) → Br(surface)", "mean_from_the_starting_surface": {"r²SCAN+rVV10": -2.21, "RPBE": -1.38, "rev-vdW-DF2": -2.01}, "methods_on_its_sign": "they agree", "mean_from_6_to_9_in_the_cell": {"r²SCAN+rVV10": -0.89, "RPBE": 0.01, "rev-vdW-DF2": -0.78}}, {"reaction": "Br(g) → Br(surface)", "mean_from_the_starting_surface": {"r²SCAN+rVV10": -3.38, "RPBE": -2.49, "rev-vdW-DF2": -3.25}, "methods_on_its_sign": "they agree"}, {"reaction": "HBr(g) → Br(surface) + 1/2 H₂(g)", "mean_from_the_starting_surface": {"r²SCAN+rVV10": -1.69, "RPBE": -0.9, "rev-vdW-DF2": -1.57}, "methods_on_its_sign": "they agree"}], "taking_off_an_atom": {"about": "The energy to take one atom of the surface into the gas, alone or with ligands from within 5 Å. PET-MAD-S ranked up to 12 unlike atoms that have enough within that reach, mostly with only their own and the nearest others, and DFT relaxed what the easiest of those left behind. That had no further search, so each value is an upper bound on its reaction's energy in this cell. A lone atom was taken from a modified site. Bonds and moves are net changes, since a like atom can drop into the hole. Only these products were tried.", "from_this_surface": [{"leaves_as": "MoBr(g)", "its_unpaired_electrons_in_r²SCAN+rVV10": 5, "energy_eV": {"r²SCAN+rVV10": 5.59, "RPBE": 4.26, "rev-vdW-DF2": 6.27}, "methods_on_the_sign": "they agree", "bonds_cut": {"Mo–Mo": 6}, "its_ligands": "It had 1 of its 1 ligand already.", "atoms_tried": 3, "largest_move_of_the_rest_Å": 0.25, "with_the_rest_in_its_lowest_known_form": {"about": "Another calculation reached a lower structure of the remaining atoms, by taking MoBr₄ off the surface with added Br (12 in the cell). Getting there from this one may take several hops, which weren't calculated.", "energy_eV": {"r²SCAN+rVV10": 4.5, "RPBE": 3.38, "rev-vdW-DF2": 5.29}}}, {"leaves_as": "MoBr₄(g)", "its_unpaired_electrons_in_r²SCAN+rVV10": 2, "energy_eV": {"r²SCAN+rVV10": 2.84, "RPBE": -0.54, "rev-vdW-DF2": 2.98}, "methods_on_the_sign": "they disagree, though the two with dispersion agree", "bonds_cut": {"Mo–Br": 5, "Mo–Mo": 6}, "net_bonds_gained_by_the_rest": {"Mo–Br": -1}, "its_ligands": "It had 1 of its 4 ligands, and took 3 from other atoms.", "atoms_tried": 3, "largest_move_of_the_rest_Å": 2.51}, {"leaves_as": "MoBr₅(g)", "its_unpaired_electrons_in_r²SCAN+rVV10": 1, "energy_eV": {"r²SCAN+rVV10": 5.23, "RPBE": 1.17, "rev-vdW-DF2": 4.91}, "methods_on_the_sign": "they agree", "bonds_cut": {"Mo–Br": 9, "Mo–Mo": 6}, "net_bonds_gained_by_the_rest": {"Mo–Br": 1}, "its_ligands": "It had 2 of its 5 ligands, but by the net change it left 1 of those behind, and took 4 from other atoms.", "atoms_tried": 3, "largest_move_of_the_rest_Å": 1.37, "with_the_rest_in_its_lowest_known_form": {"about": "Another calculation reached a lower structure of the remaining atoms, by taking Mo off the surface with added Br (4 in the cell). Getting there from this one may take several hops, which weren't calculated.", "energy_eV": {"r²SCAN+rVV10": 4.95, "RPBE": 0.83, "rev-vdW-DF2": 4.62}}}], "from_the_starting_surface": [{"leaves_as": "Mo(g)", "its_unpaired_electrons_in_r²SCAN+rVV10": 6, "energy_eV": {"r²SCAN+rVV10": 7.62, "RPBE": 7.07, "rev-vdW-DF2": 8.24}, "methods_on_the_sign": "they agree", "bonds_cut": {"Mo–Mo": 6}, "atoms_tried": 1, "largest_move_of_the_rest_Å": 0.08}]}, "the_modified_layer": {"about": "All in r²SCAN+rVV10, as means over each group. For the surface's own atoms, two numbers are the values before and after the modification. Bonds are judged by distance. A back bond joins two of the starting surface's atoms, other than H and terminal groups, and counts as broken once it's 25% longer or another atom has gone into it. ICOHP (more negative for a stronger covalent bond, and not a bond energy) and the bond order ICOBI come from our DFT code's own, still provisional projection, and compare only between bonds of the same elements. Bader's charges are left out where their basins are in doubt. Löwdin's depend on the projection, and show only trends.", "added_atoms": [{"atoms": "6 Br, bonded to 3 Mo", "height_over_those_Å": 1.98, "Bader_charge_e": -0.41, "Löwdin_charge_e": 0.02, "Br–Mo": {"length_Å": 2.584, "range_Å": [2.54, 2.61], "ICOHP_eV": -2.24, "ICOBI": 0.35}}, {"atoms": "3 Br, bonded to 1 Mo", "height_over_those_Å": 2.66, "Bader_charge_e": -0.55, "Löwdin_charge_e": -0.42, "Br–Mo": {"length_Å": 2.659, "ICOHP_eV": -2.56, "ICOBI": 0.47}}], "lowest_and_highest_added_atom_over_the_starting_top_Å": [2.02, 2.75], "mean_distance_to_the_nearest_like_added_atom_Å": {"Br": 3.01}, "the_surface's_atoms": [{"atoms": "3 Mo, bonded to 1 Br of the added atoms", "rise_Å": 0.1, "Bader_charge_e": [-0.07, 0.28], "change_of_Löwdin_charge_e": 0.16, "back_bonds_an_atom": {"before": 6.0, "kept": 6.0}, "kept_back_bonds": {"to": "Mo", "length_Å": [2.695, 2.718], "ICOHP_eV": [-2.27, -2.11], "ICOBI": [0.627, 0.57]}}, {"atoms": "9 Mo, bonded to 2 Br of the added atoms", "rise_Å": 0.04, "Bader_charge_e": [-0.07, 0.3], "change_of_Löwdin_charge_e": 0.14, "back_bonds_an_atom": {"before": 6.0, "kept": 6.0}, "kept_back_bonds": {"to": "Mo", "length_Å": [2.695, 2.711], "ICOHP_eV": [-2.27, -2.07], "ICOBI": [0.627, 0.538]}}], "broken_back_bonds_in_the_cell": 0}, "levels_eV": {"work_function_before_and_after": {"r²SCAN+rVV10": [4.66, 5.14], "RPBE": [4.38, 4.82], "rev-vdW-DF2": [4.78, 5.13]}, "its_change": {"r²SCAN+rVV10": 0.48, "RPBE": 0.43, "rev-vdW-DF2": 0.35}}, "other_structures": {"others_that_r²SCAN+rVV10_relaxed_to_within_0.01_to_0.2_eV_a_cell": 0, "some_with_other_sites_or_bonds (which needn't be the next lowest)": [{"r²SCAN+rVV10_energy_above_this_one_eV_a_cell": 0.35, "added_atoms": "7 Br bonded to 3 Mo; 2 Br bonded to 1 Mo. Broken bonds of the surface's own: 6. New ones: 2."}, {"r²SCAN+rVV10_energy_above_this_one_eV_a_cell": 0.42, "added_atoms": "4 Br bonded to 3 Mo; 3 Br bonded to 2 Mo; 1 Br bonded to 1 Mo; 1 Br bonded to 4 Mo. Broken bonds of the surface's own: 5. New ones: 1."}]}, "structure": {"about": "Relaxed in r²SCAN+rVV10, in Cartesian Å, and without its 36 deepest atoms.", "cell": [[10.428, 0.0, 0.0], [-3.792, 8.044, 0.0], [0.0, 0.0, 28.0]], "added": ["Br 6.64 0.67 13.56", "Br 7.58 6.03 13.56", "Br 1.90 3.35 13.56", "Br -0.30 0.63 12.83", "Br 5.39 3.31 12.83", "Br 0.65 5.99 12.83", "Br 4.09 6.08 12.82", "Br 8.83 3.40 12.82", "Br 3.14 0.72 12.82"], "others": ["Mo -2.84 6.04 10.90", "Mo 1.90 3.35 10.90", "Mo 6.64 0.67 10.90", "Mo 5.22 7.38 10.86", "Mo -0.47 4.70 10.86", "Mo 4.27 2.01 10.86", "Mo 1.42 0.67 10.86", "Mo 2.37 6.03 10.86", "Mo 7.11 3.35 10.86", "Mo -0.95 2.01 10.80", "Mo 0.00 7.37 10.80", "Mo 4.74 4.69 10.80", "Mo 6.16 5.36 8.69", "Mo 0.47 2.68 8.69", "Mo 5.21 0.00 8.69", "Mo 8.06 1.34 8.69", "Mo -1.42 6.70 8.69", "Mo 3.32 4.02 8.69", "Mo 3.79 6.71 8.65", "Mo 8.53 4.03 8.65", "Mo 2.84 1.34 8.65", "Mo 5.69 2.68 8.65", "Mo 6.64 8.04 8.65", "Mo 0.95 5.36 8.65"]}, "run_times": ["r²SCAN+rVV10 relaxation of the starting surface in our DFT code, with other functionals' single points (60 atoms): 2,404 s on 16 vCPUs (AMD EPYC).", "r²SCAN+rVV10 relaxations of a gas in our DFT code, with other functionals' single points, 8 runs (1 to 6 atoms): 29 to 1,231 s each on 8 vCPUs (AMD EPYC).", "relaxations with the treatment undone, on the learned potential PET-MAD-S (1.6): 32 s on 32 vCPUs (AMD EPYC 9755).", "r²SCAN+rVV10 relaxations of the surfaces that products leave behind, in our DFT code, with other functionals' single points, 2 runs (59 to 64 atoms): 1,392 to 5,923 s each on 32 vCPUs (AMD EPYC, Intel Xeon).", "basin hopping on the learned potentials PET-MAD-XS and PET-MAD-S (1.6), 4 runs (69 atoms): 716 to 1,499 s each on 16 vCPUs (AMD EPYC).", "r²SCAN+rVV10 relaxations of a coverage's candidates in our DFT code, with other functionals' single points, 2 runs (69 atoms): 4,029 to 14,382 s each on 32 vCPUs (Intel Xeon).", "relaxations with a learned potential, and not DFT, 3 runs (69 atoms): 1 to 3 s each on one shared H100.", "a look for atoms to remove, on the learned potential PET-MAD-S (1.6): 27 s on 32 vCPUs (AMD EPYC 9755)."]}